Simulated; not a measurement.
{"title": "Dissociative adsorption, on bare Cu(111): Ta(NMe₂)₅ dissociates at its bond to NMe₂", "sort": "dissociative adsorption", "process": "Steps of this sort occur in chemical vapour and atomic layer deposition. These molecules and this surface are one of many combinations that were calculated for comparison, and need not be a working process.", "equation": "Ta(NMe₂)₅ → Ta(NMe₂)₄* + NMe₂*", "notation": "A star marks what is bound to the surface. NMe₂ is dimethylamido.", "surface": "bare Cu(111)", "molecules": ["Ta(NMe₂)₅, pentakis(dimethylamido)tantalum (PDMAT)"], "series": [{"series": "on several surfaces: Ta(NMe₂)₅ dissociates at its bond to NMe₂", "what_changes": "the surface", "here": "bare Cu(111)"}, {"series": "on bare Cu(111): TaL₅ dissociates at its bond to L", "what_changes": "the ligand L", "here": "NMe₂"}], "method": {"slab": "The slab was cut from the bulk crystal, with 4 atomic layers. The lowest 2 are held at the bulk's places. The cell has r²SCAN+rVV10's own lattice constants. For this record DFT relaxed all but the 32 held atoms of the slab's 64 (Cu₆₄), in a periodic cell of 10.07 by 10.07 Å at 120° (0.88 nm²) that is 27.5 Å high.", "dft": "Plane-wave PAW DFT in our DFT code, with a cutoff of 510 eV (around which the plane waves fade out), a 4×4 mesh of k-points shifted from Γ by 0.5 and 0.5 of a step, Gaussian smearing of 0.2 eV and a dipole correction. Each gas is one molecule in a box, at the same cutoff. Structures were converged on r²SCAN+rVV10's own forces, to 0.03 eV/Å unless a doubt says otherwise, by our optimiser, in which a learned potential only chooses the next point. Each energy is then a single point with a search for lower electronic states, magnetic ones included. The values in rev-vdW-DF2 and RPBE are such single points on r²SCAN+rVV10's structures, and not those methods' own minima or saddles. RPBE has no dispersion term, so can put a state that dispersion binds, as it does a large adsorbed molecule, far too high.", "search": "Paths were searched with the potential PET-MAD (PET-MAD-S 1.6, learned from r²SCAN without spin), with D3(BJ) added. From 6 choices of reacting atoms it relaxed 224 poses with the bonds half made, tried to climb from 34 of them to saddles, and drove the bonds from 20 other starts, and found 12 paths, repeats included. The choices were of these sorts: over one Cu atom; with the molecule's Ta brought to a Cu atom bonded to nine Cu, and its N to a Cu atom bonded to nine Cu; with only the ligand brought to a Cu atom bonded to nine Cu. A second learned potential made 192 further searches for saddles and relaxed 200 poses of the adsorbed gas. 5 of the lowest paths were then tried in DFT. The record gives one that runs downhill from the gas if there is one, and otherwise the lowest, preferring those without side reactions. Each saddle has a negative curvature in DFT, and was followed down on both sides. A lower path, or another reaction altogether, may exist. Any barrier between the gas and the path's start wasn't searched for in DFT.", "zero_point_terms": "They are harmonic, from the vibrations of 15 atoms at and around the reacting bonds, with all the others held. Each is for r²SCAN+rVV10's own states, and needn't suit a method whose value is between others. None is given for a value whose free molecule isn't wholly among those atoms.", "warnings": "The optimiser's points go through the program's interface for dynamics, which can warn of a trajectory's energy whenever the search jumps to an unrelated structure. A real change of electronic state at a given structure shows against its single point, and is then listed as a doubt."}, "known_errors": ["This sort of step missed our check against measurements. Against 10 barriers from the gas to the dissociation of H₂, CH₄ and NH₃ on elemental metals, derived from experiments, r²SCAN+rVV10 was off by 0.34 eV on average (55% of their mean size), and too low in 9. Of 24 differences over 0.3 eV between those cases, r²SCAN+rVV10 had the right sign in 24, and was off by 0.26 eV (35%) on average. Most of the references are for a rigid face, where ours relaxes. That of H₂ on Ru is on the way in from the gas, where ours is a later saddle. No precursor was checked.", "In 97 random steps of this kind, searched with one potential, a second search with twice the tries found a path more than 0.1 eV lower, or one with no barrier, in 16, where barriers averaged 0.9 eV. Three slower ones hadn't ended, and neither search can find a mechanism that wasn't among its routes.", "On our structures, mostly of non-metals, VASP's single points repeated 133 of r²SCAN+rVV10's barriers to 0.008 eV on average (1% of their mean size), and 159 reaction energies to 0.012 eV (1%). A finer k-mesh moved such values by under 0.01 eV on average (under 1%), and by 0.17 eV at most.", "Energies are electronic ones, extrapolated to no smearing, with no zero-point, thermal or entropy terms and no spin–orbit coupling. They hold for this slab and coverage, and the slab's size wasn't varied for this case."], "doubts": ["Some of these results are doubtful; see the notes after them."], "reacting_bonds": {"site_and_mechanism": "over one Cu atom", "bonds_to_break": ["Ta65–N76"], "pairs_that_the_search_drew_together": ["Ta65–Cu60", "N76–Cu60"]}, "outcome": "One saddle was found on the path.", "values": [{"quantity": "barrier", "definition": "The energy of the saddle less that of the path's start.", "eV": {"r²SCAN+rVV10": 1.22, "rev-vdW-DF2": 1.38, "RPBE": 2.53}, "agreement": "The slab's 2 methods with dispersion span 0.16 eV, or 13% of r²SCAN+rVV10's value.", "zero_point_term_to_add_eV": {"r²SCAN+rVV10": -0.03}}, {"quantity": "saddle's energy from the gas", "definition": "The energy of the saddle less that of the reactants apart. It's negative where the saddle lies below the gas's level.", "eV": {"r²SCAN+rVV10": -0.1, "rev-vdW-DF2": 0.36, "RPBE": 3.31}, "agreement": "The slab's 2 methods with dispersion disagree on the sign, and span 0.46 eV. RPBE, without dispersion, has the opposite sign to r²SCAN+rVV10."}, {"quantity": "reverse barrier", "definition": "The energy of the saddle less that of the path's end.", "eV": {"r²SCAN+rVV10": 0.71, "rev-vdW-DF2": 0.71, "RPBE": 1.04}, "agreement": "The slab's 2 methods with dispersion span 0.00 eV, or 0% of r²SCAN+rVV10's value.", "zero_point_term_to_add_eV": {"r²SCAN+rVV10": -0.02}}, {"quantity": "largest rise", "definition": "Each method's own largest rise from one state to a later one, between the reactants and the products, among the states that it calculated. In r²SCAN+rVV10 it's from the path's start to the saddle.", "eV": {"r²SCAN+rVV10": 1.22, "rev-vdW-DF2": 1.38, "RPBE": 3.31}, "agreement": "The slab's 2 methods with dispersion span 0.16 eV, or 13% of r²SCAN+rVV10's value.", "zero_point_term_to_add_eV": {"r²SCAN+rVV10": -0.03}}, {"quantity": "adsorption energy", "definition": "The energy of the path's start less that of the reactants apart. It's negative where the gas binds, before it reacts. Only places near the reacting sites were searched.", "eV": {"r²SCAN+rVV10": -1.31, "rev-vdW-DF2": -1.02, "RPBE": 0.78}, "agreement": "The slab's 2 methods with dispersion agree on the sign, and span 0.29 eV, or 22% of r²SCAN+rVV10's value. RPBE, without dispersion, has the opposite sign to r²SCAN+rVV10."}, {"quantity": "reaction energy", "definition": "The energy of the path's end less that of the reactants apart. It's negative where the step releases energy. The product is the minimum in which this path ends, and may not be the lowest.", "eV": {"r²SCAN+rVV10": -0.81, "rev-vdW-DF2": -0.35, "RPBE": 2.28}, "agreement": "The slab's 2 methods with dispersion agree on the sign, and span 0.46 eV, or 57% of r²SCAN+rVV10's value. RPBE, without dispersion, has the opposite sign to r²SCAN+rVV10."}], "rate_constants": {"about": "log₁₀ of rates in s⁻¹ over one saddle at one site, by harmonic transition-state theory. Each takes its method's energies, and r²SCAN+rVV10's quantum vibrations of the atoms that the zero-point terms cover, with those under 50 cm⁻¹ raised to that. The spread is that of the methods with dispersion. It isn't the whole error, since tunnelling, other paths, anharmonic motion and the other atoms' entropy are left out. None is given where a barrier is too low for the theory, or from a molecule that the method binds by under 3kT. They haven't been checked against measurements, and aren't rates of growth or etching.", "tables": [{"of": "From the path's start over the saddle. The molecule can desorb instead, so this doesn't rank gases by how readily they react.", "rates": [{"celsius": 100, "log10_per_second": {"r²SCAN+rVV10": -3.3, "rev-vdW-DF2": -5.5, "RPBE": null}, "spread_in_decades": 2.2}, {"celsius": 200, "log10_per_second": {"r²SCAN+rVV10": 0.2, "rev-vdW-DF2": -1.6, "RPBE": null}, "spread_in_decades": 1.8}, {"celsius": 300, "log10_per_second": {"r²SCAN+rVV10": 2.4, "rev-vdW-DF2": 1.0, "RPBE": null}, "spread_in_decades": 1.4}, {"celsius": 400, "log10_per_second": {"r²SCAN+rVV10": 4.0, "rev-vdW-DF2": 2.8, "RPBE": null}, "spread_in_decades": 1.2}]}, {"of": "Backwards from the path's end over the saddle.", "rates": [{"celsius": 100, "log10_per_second": {"r²SCAN+rVV10": 3.6, "rev-vdW-DF2": 3.6, "RPBE": -0.8}, "spread_in_decades": 0.0}, {"celsius": 200, "log10_per_second": {"r²SCAN+rVV10": 5.6, "rev-vdW-DF2": 5.6, "RPBE": 2.1}, "spread_in_decades": 0.0}, {"celsius": 300, "log10_per_second": {"r²SCAN+rVV10": 6.9, "rev-vdW-DF2": 6.9, "RPBE": 4.0}, "spread_in_decades": 0.0}, {"celsius": 400, "log10_per_second": {"r²SCAN+rVV10": 7.8, "rev-vdW-DF2": 7.8, "RPBE": 5.4}, "spread_in_decades": 0.0}]}]}, "notes": ["A separate search over sites and conformers found no product of this equation alone that lies more than 0.05 eV below this path's."], "states": {"about": "All of these are r²SCAN+rVV10's, unless a key names another method. An atom's number is its place in the cell, and a bonded neighbour is any atom within about 1.3 times the sum of the covalent radii, which at a saddle can be a mere contact. Energies count from the surface before the step, with any arriving gas far away. An imaginary wavenumber is from DFT's curvature along a direction that the optimiser's model gave, so its size is a lower limit. Where a molecule has no bound empty level, its LUMO is a state of its box. A d band's centre is taken from 10 eV below the Fermi level to 5 eV above. The dipole is the whole cell's, and is positive where its positive end is on top.", "in_order": [{"state": "the surface before the step", "is": "a minimum", "bonded_neighbours_Å": {"Cu60": "9 Cu at 2.50 to 2.52"}, "bader_charges_e": {"Cu60": -0.03}, "work_function_eV": 4.93, "d_band_centres_from_the_fermi_level_eV": {"Cu60": -2.64}, "dipole_e_Å": 0.0}, {"state": "the arriving gas", "is": "a molecule of TaC₁₀H₃₀N₅", "lengths_Å": {"Ta65–N76": 2.04}, "bonded_neighbours_Å": {"Ta65": "N94 1.98, N67 2.03, N103 2.03, N76 2.04, N85 2.04", "N76": "C77 1.45, C75 1.45, Ta65 2.04"}, "bader_charges_e": {"Ta65": 2.64, "N76": -1.21}, "homo_lumo_gap_eV": {"r²SCAN+rVV10": 3.62}}, {"state": "the path's start", "is": "a minimum", "energy_eV": -1.31, "lengths_Å": {"Ta65–N76": 2.05, "Ta65–Cu60": 5.09, "N76–Cu60": 4.26}, "bonded_neighbours_Å": {"Cu60": "9 Cu at 2.49 to 2.52", "Ta65": "N94 1.97, N103 2.04, N67 2.05, N76 2.05, N85 2.05", "N76": "C75 1.44, C77 1.46, Ta65 2.05"}, "bader_charges_e": {"Cu60": -0.02, "Ta65": 2.64, "N76": -1.22, "sum over the atoms from the gas": 0.0}, "work_function_eV": 3.58, "dipole_e_Å": 0.66}, {"state": "the saddle", "is": "a saddle", "energy_eV": -0.1, "lengths_Å": {"Ta65–N76": 2.97, "Ta65–Cu60": 2.94, "N76–Cu60": 2.03}, "imaginary_wavenumber_per_cm": 158, "bonded_neighbours_Å": {"Cu60": "N76 2.03, Cu64 2.49, Cu61 2.50, Cu56 2.51, Cu59 2.58, Cu57 2.63, Cu55 2.67, Ta65 2.94", "Ta65": "N85 1.98, N94 2.02, N103 2.06, N67 2.07, Cu60 2.94", "N76": "C75 1.46, C77 1.47, Cu60 2.03, Cu56 2.28"}, "bader_charges_e": {"Cu60": 0.08, "Ta65": 2.44, "N76": -1.14, "sum over the atoms from the gas": -0.1}, "work_function_eV": 3.03, "dipole_e_Å": 0.93, "other_bonds_since_the_reactants": "Cu56–N76 formed"}, {"state": "the path's end", "is": "a minimum", "energy_eV": -0.81, "lengths_Å": {"Ta65–N76": 5.49, "Ta65–Cu60": 5.27, "N76–Cu60": 2.05}, "bonded_neighbours_Å": {"Cu60": "N76 2.05, 9 Cu at 2.52 to 2.62", "Ta65": "N85 1.95, N103 1.96, N67 1.96, N94 2.01", "N76": "C77 1.45, C75 1.46, Cu56 2.03, Cu60 2.05"}, "bader_charges_e": {"Cu60": 0.17, "Ta65": 2.47, "N76": -1.1, "sum over the atoms from the gas": -0.01}, "work_function_eV": 2.44, "dipole_e_Å": 1.22, "other_bonds_since_the_reactants": "Cu56–N76 formed"}]}, "structures": {"about": "Positions in Å of the reacting groups and the atoms that hold them, with the vacuum along +z. The slab is periodic in its plane, so two bonded atoms may be printed a cell apart. The minima and saddles are r²SCAN+rVV10's.", "the path's start": "Cu56 3.77 3.64 12.15; Cu60 6.28 3.64 12.13; Ta65 8.18 4.74 16.72; C66 8.14 7.74 17.21; N67 8.72 6.68 16.40; C68 9.43 7.26 15.29; H69 7.46 8.38 16.62; H70 7.57 7.33 18.04; H71 8.93 8.39 17.61; H72 9.88 6.48 14.66; H73 10.24 7.93 15.62; H74 8.77 7.86 14.63; C75 5.90 6.35 15.29; N76 6.29 5.21 16.09; C77 5.10 4.43 16.36; H78 5.39 6.01 14.36; H79 6.76 6.95 14.98; H80 5.18 6.99 15.80; H81 5.33 3.54 16.94; H82 4.60 4.12 15.43; H83 4.37 5.04 16.92; C84 10.46 3.12 15.28; N85 10.07 4.25 16.09; C86 11.27 5.04 16.35; H87 9.60 2.51 14.99; H88 11.20 2.48 15.79; H89 10.95 3.46 14.34; H90 12.00 4.44 16.90; H91 11.04 5.94 16.92; H92 11.76 5.35 15.41; C93 7.02 4.48 19.50; N94 8.19 4.74 18.69; C95 9.36 5.01 19.50; H96 6.14 4.30 18.88; H97 6.79 5.34 20.16; H98 7.17 3.60 20.15; H99 9.59 4.17 20.16; H100 10.23 5.18 18.87; H101 9.21 5.90 20.13; C102 8.23 1.73 17.23; N103 7.65 2.79 16.41; C104 6.93 2.21 15.30; H105 8.79 2.15 18.06; H106 7.44 1.08 17.63; H107 8.91 1.09 16.65; H108 7.59 1.60 14.65; H109 6.13 1.54 15.63; H110 6.49 2.99 14.67", "the saddle": "Cu56 3.84 3.64 12.22; Cu60 6.31 3.67 12.71; Ta65 7.67 4.19 15.26; C66 6.52 7.13 15.46; N67 7.65 6.26 15.17; C68 8.79 7.12 14.92; H69 6.16 7.61 14.53; H70 5.70 6.59 15.91; H71 6.82 7.95 16.14; H72 9.66 6.58 14.57; H73 9.05 7.70 15.82; H74 8.53 7.89 14.15; C75 4.27 4.77 14.84; N76 4.94 3.63 14.21; C77 4.38 2.42 14.82; H78 3.18 4.73 14.70; H79 4.61 5.71 14.40; H80 4.46 4.80 15.93; H81 4.80 1.51 14.37; H82 3.29 2.37 14.67; H83 4.56 2.38 15.90; C84 10.57 3.32 15.21; N85 9.60 4.29 15.68; C86 10.23 5.15 16.66; H87 10.10 2.51 14.66; H88 11.15 2.90 16.05; H89 11.28 3.80 14.52; H90 10.61 4.55 17.50; H91 9.53 5.88 17.06; H92 11.08 5.69 16.23; C93 6.03 3.39 17.77; N94 6.79 4.41 17.07; C95 6.93 5.54 17.97; H96 6.00 2.46 17.21; H97 4.99 3.72 17.95; H98 6.47 3.19 18.76; H99 7.40 5.20 18.91; H100 7.53 6.33 17.55; H101 5.95 5.96 18.25; C102 8.51 1.76 16.88; N103 7.80 2.18 15.69; C104 7.32 0.99 15.04; H105 8.87 2.61 17.46; H106 7.87 1.15 17.53; H107 9.37 1.13 16.61; H108 8.15 0.32 14.77; H109 6.62 0.42 15.68; H110 6.79 1.23 14.11", "the path's end": "Cu56 3.75 3.68 12.32; Cu60 6.28 3.61 12.27; Ta65 9.87 5.48 15.64; C66 7.35 5.99 17.22; N67 8.15 6.32 16.05; C68 7.68 7.55 15.42; H69 6.28 6.01 16.97; H70 7.59 4.99 17.59; H71 7.52 6.70 18.03; H72 8.30 7.81 14.56; H73 7.69 8.39 16.14; H74 6.66 7.43 15.04; C75 5.34 4.73 14.76; N76 5.03 3.60 13.89; C77 4.96 2.42 14.74; H78 4.72 4.71 15.67; H79 5.16 5.69 14.25; H80 6.39 4.73 15.07; H81 4.69 1.53 14.16; H82 4.19 2.54 15.52; H83 5.91 2.22 15.25; C84 12.71 6.32 15.40; N85 11.33 6.75 15.42; C86 11.20 8.19 15.41; H87 12.78 5.24 15.28; H88 13.22 6.61 16.33; H89 13.24 6.77 14.54; H90 11.79 8.63 16.23; H91 10.16 8.49 15.53; H92 11.58 8.61 14.46; C93 10.16 4.05 18.39; N94 10.38 5.22 17.57; C95 10.79 6.33 18.41; H96 9.89 3.18 17.79; H97 9.35 4.22 19.12; H98 11.06 3.80 18.97; H99 11.70 6.08 18.97; H100 10.97 7.22 17.83; H101 10.01 6.56 19.16; C102 11.08 2.72 15.36; N103 9.89 3.54 15.42; C104 8.68 2.74 15.50; H105 11.97 3.33 15.19; H106 11.21 2.14 16.29; H107 11.02 2.02 14.51; H108 8.54 2.17 14.57; H109 8.73 2.03 16.34; H110 7.80 3.38 15.63"}, "notes_on_the_results": {"doubts": ["In the saddle the molecule comes within 2.2 Å of its periodic image, so the values are those of a crowded layer."]}, "run_times": ["search for the step's paths with the learned potential PET-MAD and D3(BJ) (110 atoms): 7,191 s on 16 vCPUs (AMD EPYC).", "first guesses at the step's saddles with the learned potential PET-MAD and D3(BJ) (110 atoms): 484 s on 16 vCPUs (Intel Xeon).", "searches for saddles and their ends with a learned potential, and not DFT, 3 runs (110 atoms): 29 to 405 s each on one shared H100.", "turning groups about their bonds, with no energies: 5 s on 4 vCPUs (AMD EPYC).", "relaxations with a learned potential, and not DFT, 2 runs (110 atoms): 21 to 81 s each on one shared H100.", "checks of the proposed structures with the learned potential PET-MAD and D3(BJ), 2 runs (110 atoms): 19 to 341 s each on 8 vCPUs (AMD EPYC).", "r²SCAN+rVV10 relaxation in our DFT code, with the learned potential PET-MAD choosing the steps, 9 runs (64 to 110 atoms): 131 to 2,495 s each on 16 vCPUs (AMD EPYC, Intel Xeon).", "r²SCAN+rVV10 single point in our DFT code, with a search for lower electronic states, 8 runs (64 to 110 atoms): 813 to 1,943 s each on 16 vCPUs (AMD EPYC, Intel Xeon, Intel Xeon 6975P-C).", "r²SCAN+rVV10 relaxation of a molecule in our DFT code, with the learned potential PET-MAD choosing the steps (46 atoms): 51 s on 16 vCPUs (AMD EPYC).", "r²SCAN+rVV10 single point of a molecule in our DFT code, with a search for lower electronic states (46 atoms): 48 s on 16 vCPUs (AMD EPYC).", "r²SCAN+rVV10 search for saddles and their ends in our DFT code, with the learned potential PET-MAD choosing the steps (110 atoms): 25,505 s on 16 vCPUs (Intel Xeon).", "a run of our DFT code that needed more memory, 6 runs (110 atoms): 592 to 3,772 s each on 16 vCPUs (Intel Xeon, Intel Xeon Platinum 8259CL).", "r²SCAN+rVV10 single point in our DFT code, with a search for lower electronic states, 4 runs (110 atoms): 678 to 1,300 s each on 32 vCPUs (AMD EPYC 9755, Intel Xeon).", "search for the lowest product with the learned potential PET-MAD and D3(BJ) (110 atoms): 980 s on 16 vCPUs (AMD EPYC).", "rev-vdW-DF2 single point of a molecule in our DFT code, with a search for lower electronic states (46 atoms): 58 s on 16 vCPUs (Intel Xeon).", "RPBE single point of a molecule in our DFT code, with a search for lower electronic states (46 atoms): 44 s on 16 vCPUs (Intel Xeon).", "rev-vdW-DF2 single point in our DFT code, with a search for lower electronic states (64 atoms): 413 s on 16 vCPUs (AMD EPYC).", "RPBE single point in our DFT code, with a search for lower electronic states (64 atoms): 331 s on 16 vCPUs (AMD EPYC).", "rev-vdW-DF2 single points on 3 structures in our DFT code, with a search for lower electronic states (110 atoms): 1,527 s on 32 vCPUs (Intel Xeon).", "RPBE single points on 3 structures in our DFT code, with a search for lower electronic states (110 atoms): 1,913 s on 32 vCPUs (Intel Xeon).", "r²SCAN+rVV10 force constants by finite differences in our DFT code, 5 runs (46 to 110 atoms): 203 to 9,001 s each on 16 vCPUs (AMD EPYC, Intel Xeon, Intel Xeon 6975P-C)."]}